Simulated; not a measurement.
{"formula": "C7H8BrCuNO", "space_group": "P-1", "property": "effective masses", "method": {"name": "r²SCAN+rVV10 without spin–orbit coupling or phonons, as the bare bands' conductivity masses, averaged over each edge's carriers at 300 K", "program": "The DFT code and BoltzTraP2 26.3.1"}, "notes": ["A carrier's mass is the harmonic mean over directions.", "The distance to the next band is the least at one k-point, among the states within 0.1 eV of the edge.", "The moments are held in their order, which a real crystal may have lost at 300 K. Another order, even of nearly the same energy, can halve or double a heavy mass.", "Values are capped at 50 mₑ. A heavier mass is only rough, and the interpolation's noise can make it far too light.", "The remaining notes are on the crystal's structure and ground state.", "r²SCAN binds monovalent Cu in oxides too weakly against divalent Cu and the metal, by about 0.1 eV for each Cu atom in our test against measurement. So it makes Cu₂O unstable against CuO and Cu, though the real one is stable. r²SCAN binds monovalent Cu in halides too weakly against divalent Cu and the metal, by 0.3 to 0.5 eV for each Cu atom in our tests against measurement. So it makes the real CuCl, CuBr and CuI unstable, and halides with less Cu too stable.", "Without a U, the gap in r²SCAN+rVV10 of a compound with moments on an open d shell can be several times too narrow.", "r²SCAN+rVV10 can choose the wrong magnetic order, or give one to a crystal that really has none."], "caution": "Some of these results are doubtful; see the notes after them.", "structure": {"cell": {"a": 4.079, "b": 8.348, "c": 11.468, "alpha": 90.95, "beta": 90.45, "gamma": 97.96}, "sites": [["N", "2i", 0.0064, 0.1171, 0.2429], ["H", "2i", -0.0021, 0.5075, 0.1817], ["H", "2i", 0.1403, 0.6641, 0.4507], ["H", "2i", 0.1902, 0.9432, 0.1435], ["H", "2i", 0.2297, 0.3868, 0.469], ["H", "2i", 0.2619, 0.4177, -0.0012], ["H", "2i", 0.2745, 0.5611, 0.642], ["H", "2i", 0.3632, 0.1322, 0.9796], ["H", "2i", 0.4435, 0.7673, 0.6248], ["Cu", "2i", 0.0874, 0.0312, 0.628], ["C", "2i", 0.0013, 0.6977, 0.5266], ["C", "2i", 0.0449, 0.3838, 0.1687], ["C", "2i", 0.0491, 0.728, 0.7448], ["C", "2i", 0.153, 0.0692, 0.1465], ["C", "2i", 0.1927, 0.334, 0.0685], ["C", "2i", 0.2136, 0.6841, 0.6357], ["C", "2i", 0.2496, 0.1742, 0.0573], ["O", "2i", 0.0678, 0.1425, 0.4844], ["Br", "2i", 0.4034, 0.2465, 0.7339]], "relaxed_in": "r²SCAN+rVV10", "starting_structure": "a measured one from the Crystallography Open Database"}, "values": {"electron_mass_mₑ": "over 50", "electron_masses_by_direction_mₑ": {"at 24° from [110]": "over 50", "at 14° from [1−10]": "over 50", "along c": "over 50"}, "electron_density_of_states_mass_mₑ": 19, "effective_density_of_conduction_states_at_300_K_per_cm3": 2e+21, "distance_to_the_next_conduction_band_of_its_spin_eV": 0.01, "hole_mass_mₑ": 29, "hole_masses_by_direction_mₑ": {"at 2° from the normal to the bc plane": 13, "at 4° from b": 45, "at 3° from the normal to the ab plane": "over 50"}, "hole_density_of_states_mass_mₑ": 11, "effective_density_of_valence_states_at_300_K_per_cm3": 8.8e+20, "distance_to_the_next_valence_band_of_its_spin_eV": 0.01}, "ground_state": {"method": "r²SCAN+rVV10", "program": "dft", "energy_above_hull_meV_per_atom": 221, "magnetic_order": "antiferromagnetic"}, "notes_on_the_results": {"notes": ["Electrons: 51 mₑ at 24° from [110], 89 at 14° from [1−10] and 250 along c, with a harmonic mean of 86. Their density-of-states mass, with all bands and valleys, is 18.8 mₑ. At the edge's own wavevector, the next band of its spin lies 0.08 eV higher. Among the states within 0.1 eV of the edge, that vertical distance falls to about 0.01 eV.", "Holes: 13.1 mₑ at 2° from the normal to the bc plane, 45.0 at 4° from b and 310 at 3° from the normal to the ab plane, with a harmonic mean of 29.5. Their density-of-states mass, with all bands and valleys, is 10.7 mₑ. At the edge's own wavevector, the next band of its spin lies 0.09 eV lower. Among the states within 0.1 eV of the edge, that vertical distance falls to about 0.01 eV.", "The gap of these bands, 1.61 eV, is well under HSE06's, 3.51, but HSE06 can overstate the gaps of such compounds, so either may be the nearer.", "The magnetic cell is twice as large as the crystal's primitive cell. That folds the bands, so the next band can be the same one, brought from another wavevector."], "on_the_method": {"known_error": "We have no test on magnets or on crystals of molecules or on bands as narrow as its electrons' and holes', whose masses depend strongly on the functional, and whose real carriers often hop as small polarons."}}, "run_times": {"this_property": ["r²SCAN+rVV10 single point with band energies, 5 runs (76 atoms, 72 k-points, spin-polarised): from 52 s (bands at 38 k-points) to 3.8 min (bands at 320 k-points) on 16 vCPUs, summing to 10 min.", "BoltzTraP2, band interpolation and Boltzmann transport (76 atoms, 12 bands, 91 irreducible k-points): 3 s on 4 vCPUs (AMD EPYC).", "Together these used 2.8 vCPU-hours."]}}